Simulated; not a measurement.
{"formula": "Nd3TaO7", "space_group": "C222_1", "property": "effective masses", "method": {"name": "r²SCAN without spin–orbit coupling or phonons, as the bare bands' conductivity masses, averaged over each edge's carriers at 300 K", "program": "Our DFT code and BoltzTraP2 26.3.1", "known_error": "We have no test with 4f electrons in the core, and in our tests against HSE06 with spin–orbit coupling, r²SCAN's mean masses were 8% off for the electrons of 12 semiconductors and 13% off for the holes of nine, which were mostly too light."}, "notes": ["A carrier's mass is the harmonic mean over directions.", "The distance to the next band is the least at one k-point, among the states within 0.1 eV of the edge.", "Spin–orbit coupling on its heavy atoms can change the masses markedly.", "Real 4f levels, which are left out, can lie within the gap, and then take the place of a band edge.", "Coordinates of k are in the reciprocal axes of the conventional cell.", "The remaining notes are on the crystal's structure and ground state.", "Nd is calculated as trivalent, with its 4f electrons held in the core, so their moment and levels are left out. Its PAW file is pslibrary's, regenerated with an added f projector that was set by agreement with VASP.", "The gap in r²SCAN is usually too narrow, but the 4f levels that are left out, above all Pr's and Tb's, can really lie inside a wide gap, and make the real one narrower still.", "With spin–orbit coupling a gap in r²SCAN is usually too narrow, so it needn't be nearer the real one than the gap without.", "The ground state's values with spin–orbit coupling are our DFT code's without it, plus the changes that VASP finds in r²SCAN, since our DFT code can't add it with our PAW files that hold 4f electrons in the core."], "caution": "The crystal's structure or ground state is in some doubt; see the notes after the results.", "structure": {"cell": {"a": 7.766, "b": 10.863, "c": 7.665}, "sites": [["Nd", "4a", -0.0335, 0, 0], ["Nd", "8c", 0.2326, 0.2689, 0.2588], ["Ta", "4a", 0.4985, 0, 0], ["O", "4b", 0, 0.1368, 0.25], ["O", "4b", 0, 0.442, 0.25], ["O", "4b", 0, 0.8704, 0.25], ["O", "8c", 0.1735, 0.3744, 0.5396], ["O", "8c", 0.1988, 0.3796, 0.9778]], "relaxed_in": "r²SCAN", "starting_structure": "a measured one from the Crystallography Open Database"}, "values": {"electron_mass_mₑ": 1.5, "electron_masses_by_direction_mₑ": {"along c": 0.84, "along b": 2.0, "along a": 3.7}, "electron_density_of_states_mass_mₑ": 1.7, "effective_density_of_conduction_states_at_300_K_per_cm3": 5.8e+19, "conduction_bottom_at": "Γ", "distance_to_the_next_conduction_band_eV": 0.05, "hole_mass_mₑ": 2.1, "hole_masses_by_direction_mₑ": {"along a": 1.1, "along b": 3.6, "along c": 4.7}, "hole_density_of_states_mass_mₑ": 2.7, "effective_density_of_valence_states_at_300_K_per_cm3": 1.1e+20, "valence_top_at": "zone-boundary point k = (0, 1, 0)", "distance_to_the_next_valence_band_eV": 0.03}, "ground_state": {"method": "r²SCAN", "program": "our DFT code", "energy_above_hull_meV_per_atom": 0, "magnetic_order_without_4f_moments": "none"}, "notes_on_the_results": {"notes": ["The remaining notes are on the crystal's structure and ground state.", "The ground state's band edges weren't searched for again with spin–orbit coupling, so its gap with that may be too wide."]}, "run_times": {"this_property": ["Our DFT code, r²SCAN single point with band energies, 5 runs (22 atoms, 36 k-points): from 12 s (bands at 39 k-points) to 59 s (bands at 320 k-points) on 16 vCPUs (AMD EPYC), summing to 3.5 min.", "BoltzTraP2, band interpolation and Boltzmann transport (22 atoms, 7 bands, 445 irreducible k-points): 5 s on 4 vCPUs (Intel Xeon).", "Together these used 56 vCPU-minutes."]}}